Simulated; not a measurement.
{"formula": "KSrSnCl5", "space_group": "C2/c", "property": "electric field gradients and quadrupole couplings", "method": {"name": "r²SCAN+rVV10", "program": "dft", "known_error": "In our tests on 74 crystals, 83 quadrupole couplings of various elements lay typically 10% from the measured ones, and within 25% four times in five, though small ones can be far off."}, "notes": ["The gradients are for atoms at rest. Vzz is the tensor's principal value of largest size. A coupling is the size of eQVzz/h, for the isotope's tabulated quadrupole moment Q (Stone, IAEA, INDC(NDS)-0833, 2021). A site's number counts its element's sites in the structure's order.", "Spin–orbit coupling is left out, which can move the gradients at and beside Sn. In our tests it moved some heavy elements' by next to nothing, and Bi's in Bi₂Se₃ by over half.", "The remaining notes are on the crystal's structure and ground state.", "The gap of a halide in r²SCAN+rVV10 is typically 25 to 35% too narrow, by our tests."], "caution": "Some of these results are doubtful; see the notes after them.", "values": {"sites": {"K": {"Vzz_1e21_V_per_m2": 1.38, "asymmetry": 0.19, "isotope": "39K", "quadrupole_coupling_size_MHz": 2.01, "highest_NQR_line_MHz": 1.01}, "Sr": {"Vzz_1e21_V_per_m2": -5.1, "asymmetry": 0.85, "isotope": "87Sr", "quadrupole_coupling_size_MHz": 37.6, "highest_NQR_line_MHz": 5.88}, "Sn": {"Vzz_1e21_V_per_m2": -9.86, "asymmetry": 0.36}, "Cl1": {"Vzz_1e21_V_per_m2": -3.58, "asymmetry": 0.87, "Vzz_axis": "at 79° to its shortest bond (to Sr)", "isotope": "35Cl", "quadrupole_coupling_size_MHz": 7.06, "highest_NQR_line_MHz": 3.95}, "Cl2": {"Vzz_1e21_V_per_m2": 9.42, "asymmetry": 0.14, "Vzz_axis": "towards a neighbouring Sn", "isotope": "35Cl", "quadrupole_coupling_size_MHz": 18.6, "highest_NQR_line_MHz": 9.34}, "Cl3": {"Vzz_1e21_V_per_m2": 3.87, "asymmetry": 0.1, "Vzz_axis": "towards a neighbouring Sn", "isotope": "35Cl", "quadrupole_coupling_size_MHz": 7.65, "highest_NQR_line_MHz": 3.83}}}, "structure": {"cell": {"a": 10.248, "b": 11.233, "c": 9.845, "beta": 113.12}, "sites": [["K", "4e", 0, 0.0818, 0.25], ["Sr", "4c", 0.25, 0.25, 0], ["Sn", "4e", 0, 0.4981, 0.25], ["Cl", "4e", 0, 0.8075, 0.25], ["Cl", "8f", 0.0187, 0.3322, 0.0793], ["Cl", "8f", 0.2065, 0.0116, 0.0866]], "relaxed_in": "r²SCAN+rVV10", "starting_structure": "a calculated one from the Alexandria database"}, "ground_state": {"method": "r²SCAN+rVV10", "program": "dft", "energy_above_hull_meV_per_atom": 100, "magnetic_order": "none"}, "notes_on_the_results": {"notes": ["By Löwdin's projections, Cl1's p orbital along the axis of Vzz holds 1.89 electrons, and the two across it 1.84 each on average; Cl2's p orbital along the axis of Vzz holds 1.68 electrons, and the two across it 1.90 each on average; Cl3's p orbital along the axis of Vzz holds 1.78 electrons, and the two across it 1.89 each on average. These counts move charge from anions to cations, so they compare only between sites with like neighbours, and to about 0.03 electron. In our tests such counts followed large changes of a gradient, but not always those of about 10%.", "Where the asymmetry is near 1, Vzz's sign and axis say little."]}, "run_times": {"this_property": ["r²SCAN+rVV10 single point with electric field gradients (16 atoms, 96 k-points): 21 s on 16 vCPUs (Intel Xeon).", "r²SCAN+rVV10 single point (16 atoms, 96 k-points): 26 s on 16 vCPUs (Intel Xeon).", "Together these used 13 vCPU-minutes."]}}